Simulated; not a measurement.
{"formula": "MoP4", "space_group": "C2/c", "property": "surface energy and work function", "of": {"face": "(0 0 1)", "termination": "2 P, with Mo at 0.35 Å beneath it as cut"}, "method": {"name": "r²SCAN on a slab", "program": "dft", "known_error": "In our r²SCAN tests, work functions were 0.2 eV too low on average and up to 0.7 (37 faces of 16 crystals), and five elements' mean surface energies within 21% of measurement; compounds' are untested."}, "notes": ["The surface stress is rough: in our test on one face of a metal, it went from 0.8 to 1.9 N/m with the mesh and the thickness.", "The cut breaks 6.7 Mo–P (2.48 Å), 3.4 Mo–Mo (3.22 Å) and 3.4 P–P (2.21 Å) bonds per nm², for the two new faces together.", "The slab is bare and stoichiometric. A learned potential (PET-OMat) chose its cut and starting positions, from which r²SCAN relaxed it. A reconstruction may have been missed, and no other thickness was tried.", "The remaining notes are on the crystal's structure and ground state.", "The measured crystal that matches it was made under high pressure, and may be only metastable at normal pressure."], "values": {"surface_energy_J_per_m2": 1.07, "work_function_eV": 4.91, "tensile_surface_stress_averaged_over_directions_N_per_m": 1.0, "outer_atoms_move_out_from_slab_middle_A": {"P": {"least": -0.17, "greatest": 0.18}}}, "structure": {"cell": {"a": 5.324, "b": 11.167, "c": 5.861, "beta": 110.8}, "sites": [["Mo", "4e", 0, 0.0595, 0.25], ["P", "8f", 0.222, 0.2769, 0.811], ["P", "8f", 0.2207, 0.4064, 0.3164]], "relaxed_in": "r²SCAN", "starting_structure": "a measured one from the Crystallography Open Database", "slab": {"atoms": 30, "thickness_A": 16.4, "surface_cell": {"a": 5.32, "b": 6.19, "gamma": 115.5}}}, "ground_state": {"method": "r²SCAN", "program": "dft", "energy_above_hull_meV_per_atom": 0, "magnetic_order": "none"}, "run_times": {"this_property": ["The learned potential PET-OMat, first guess at the structure, which DFT may not use (10 atoms): 13 s on 4 vCPUs (AMD EPYC).", "The learned potential PET-OMat, screening and relaxations of candidate slabs, 4 runs (at most 112 atoms): from 53 s (1 face) to 3.4 min (14 faces) on 16 vCPUs, summing to 6.9 min.", "r²SCAN relaxation in a fixed cell, 4 runs (cell with vacuum): from 31 s (30 atoms, 42 k-points, 6 steps) to 64 s (30 atoms, 42 k-points, 7 steps) on 16 vCPUs (AMD EPYC), summing to 3.2 min.", "r²SCAN single point, 8 runs: from 20 s (10 atoms, 1,188 k-points) to 50 s (60 atoms, 50 k-points, cell with vacuum) on 16 vCPUs (AMD EPYC), summing to 4.8 min.", "Together these used 4.0 vCPU-hours.", "These runs were for 4 cuts of its faces together."]}}